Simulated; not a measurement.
{"fragment": "HCl", "formula": "HCl", "covered_by": "Cl*, 4 in the cell, or 3.5 a nm²", "face": "NiSi(111)", "about": "Part of a network of reactions for the thermal atomic layer deposition of NiSi on itself. The slab was cut from the crystal at rev-vdW-DF2's lattice (a = 5.156, b = 3.364, c = 5.600 Å), and is 8.2 Å thick, with its lowest 57% of atoms held and Ni and Si outermost. In rev-vdW-DF2 it had the lowest surface energy, by only 1 to 3%, of 39 endings of 9 low-index faces that aren't polar, each in its smallest cell, at chemical potentials midway between those of the film's equilibria with its two neighbouring solids. In rev-vdW-DF2's tests of this slab with Cl, CO and an adatom, a finer k-mesh than the energies' moved an energy of adsorption by up to 0.01 eV (0.8%), a wider cell (where the site was the same) by 0.009 eV (0.7%), and more held layers by 0.03 eV (2.3%), where the percentages are of those energies' mean size.", "method": "Plane-wave PAW DFT in our DFT code. rev-vdW-DF2 made the structures and vibrations, from starts that learned potentials proposed, and r²SCAN+rVV10, optB88-vdW and RPBE are single points on those structures. optB88-vdW is close kin to rev-vdW-DF2, so their agreement shows little. RPBE has no dispersion, so it binds large fragments too weakly, to the slab and to each other. A star marks what is adsorbed. Energies are electronic, with no zero-point energy unless they say so. PET-MAD ran with D3 dispersion. The slab is Ni42Si48, with its lowest 51 atoms held, in a cell of 1.16 nm² by 25 Å, with a dipole correction. Its k-mesh is 2×2 shifted for structures and 3×3 shifted for energies, which are extrapolated from a Gaussian smearing of 0.2 eV. Each energy had a search for lower electronic states. rev-vdW-DF2's also tested for a magnet, and the other methods have spin only where it found one. In a bond or a structure the slab's atoms are marked (s) and the layer's (l), and z is from the slab's highest atom under the layer alone. Atoms count as bonded within 1.22 times the sum of their covalent radii plus 0.1 Å, and hollows of different stacking aren't told apart. Wavenumbers are with the slab held still, so by the reduced mass the stretch of a bond to one of its atoms is too low, by up to about half where that atom is much the lighter. The layer is held still too, so the stretch of a heavy atom's bond to one of its light atoms can be several times too low. The layer's copies are spectators, and whatever the equation names is added to them. Every structure has that same count, which stay whole on the slab but are arranged anew, and its energy is taken against the layer alone, as its own search arranged it, which needn't be the lowest way. What is added can squeeze the spectators into the rest of a small cell, which can cost more than on a wide face at this coverage. Only a metal atom that is added, bare or in a complex, may bond to spectators, and not if one of its ligands is their like. Any other bond to one counts as another species, and so as another step. Whether such a layer would form, or last at a process's temperature, isn't tested here.", "the_layer_alone_in_rev-vdW-DF2": {"copies_by_their_bonds": {"Cl to 1 Si": 4}}, "known_errors": ["Against 9 binding energies of H, O and small molecules on Ru, Rh and Ir, derived from measurements, the mean absolute error was 0.33 eV (29% of the mean size) in rev-vdW-DF2, 0.49 (43%) in r²SCAN+rVV10, 0.33 (29%) in optB88-vdW and 0.29 (25%) in RPBE. In rev-vdW-DF2, all of them were too strong. RPBE's error is mostly that of NH₃ and two alkanes, which it binds too weakly or not at all. In rev-vdW-DF2, 7 differences between them of over 0.2 eV (0.61 on average) were 25% off, and 100% had the right sign. So rev-vdW-DF2 missed our pass mark (0.2 eV and 25%, with differences under 50% off and 85% right in sign). Trends between faces are barely tested. No measured case had a halogen, a precursor or a large ligand, or was on Mo or a compound.", "That check is of clean faces. Among spectators only two values were checked, water's binding among O on Ru and CO's barrier to burning among O on Rh (with 0.44 of a layer, against the measured 0.5), and the mean absolute error was 0.18 eV (20% of the mean size) in rev-vdW-DF2, 0.33 (37%) in r²SCAN+rVV10, 0.18 (21%) in optB88-vdW and 0.27 (30%) in RPBE. These are too few for a pass.", "A lower arrangement may exist. A fragment that is no step's reactant has seldom had such a start.", "Of 161 random states and tops on covered faces, a search twice as long from another seed found one lower by over 0.1 eV for 29 (18%), by 1.12 eV at most, and only a higher one for 25. It found one for 1 of the 2 that had none.", "In 14 random cases with no spin in the narrower cells, VASP's r²SCAN+rVV10 gave the saddles' heights over their two ends within 0.008 eV of this program's on average (1.0% of their mean size), and 0.04 eV at worst."], "search": "The learned potential PET-MAD relaxed 62 starts, and then 32 changes to the lowest. Some were set aside, as it broke up (4 starts); a spectator rose out of contact with the slab (3 starts); it bonded to a spectator (2 starts). Another learned potential relaxed the lowest again. DFT relaxed 5 of the proposed structures.", "reaction": "HCl(g) → HCl*", "its_energy_eV": {"covered": {"rev-vdW-DF2": -0.27, "r²SCAN+rVV10": -0.28, "optB88-vdW": -0.32, "RPBE": 0.11, "range": "0.43 eV, 176% of their mean size (0.05 eV without RPBE)", "signs": "differ, but only by RPBE's"}, "clean": {"rev-vdW-DF2": -0.28, "r²SCAN+rVV10": -0.29, "optB88-vdW": -0.31, "RPBE": 0.04}}, "rise_from_the_clean_face_eV": {"rev-vdW-DF2": 0.01, "r²SCAN+rVV10": 0.01, "optB88-vdW": -0.01, "RPBE": 0.07, "range": "0.08 eV, of values near zero (0.02 eV without RPBE)", "signs": "too near zero to tell"}, "in_rev-vdW-DF2": {"bonded": "it lies clear of the slab", "bonded_on_the_clean_face": "no bond to the slab", "bonds_to_the_slab_Å": "none, and the nearest contact is 3.47 Å", "own_bonds_Å": {"Cl1–H2": 1.31}, "bader_charge_e": -0.03, "bader_charges_e": {"Cl1": -0.33, "H2": 0.3}, "work_function_eV": {"the_layer_alone": 5.4, "with_it": 5.44}, "wavenumbers_cm-1": "27 56 83 281 357 2623", "to_the_nearest_spectators_Å": ["H2–Cl(l) 2.26", "Cl1–Cl(l) 3.74", "Cl1–Cl(l) 4.81"], "structure_Å": "Cl1 0.00 0.00 2.76; H2 0.76 -1.05 2.61; Cl(l) 1.93 -2.91 2.07; Cl(l) -3.66 0.17 2.01; Cl(l) 3.32 3.40 2.00"}, "run_times": ["a search for a fragment's layers with the learned potential PET-MAD (106 atoms): 2,197 s on 16 vCPUs (AMD EPYC).", "anneals by molecular dynamics, and relaxations with a learned potential, and not DFT (94 atoms): 143 s on one shared H100.", "relaxations with a learned potential, and not DFT, 2 runs (94 to 96 atoms): 1 to 3 s each on one shared H100.", "rev-vdW-DF2 relaxation of a slab in our DFT code, 9 runs (94 to 96 atoms): 51 to 227 s each on 16 vCPUs (AMD EPYC, Intel Xeon).", "rev-vdW-DF2 single point on a slab in our DFT code, with a search for lower electronic states, 3 runs (94 to 96 atoms): 86 to 528 s each on 16 vCPUs (AMD EPYC, Intel Xeon).", "a search for a fragment's poses with the learned potential PET-MAD (92 atoms): 257 s on 16 vCPUs (AMD EPYC).", "a search for a fragment's poses among spectators with the learned potential PET-MAD (96 atoms): 400 s on 16 vCPUs (Intel Xeon).", "r²SCAN+rVV10 single point on a slab in our DFT code, with a search for lower electronic states, 2 runs (94 to 96 atoms): 178 to 193 s each on 16 vCPUs (AMD EPYC).", "optB88-vdW single point on a slab in our DFT code, with a search for lower electronic states, 2 runs (94 to 96 atoms): 81 to 174 s each on 16 vCPUs (AMD EPYC, Intel Xeon).", "RPBE single point on a slab in our DFT code, with a search for lower electronic states, 2 runs (94 to 96 atoms): 49 to 59 s each on 16 vCPUs (AMD EPYC).", "rev-vdW-DF2 force constants of an adsorbate by finite differences in our DFT code (96 atoms): 161 s on 16 vCPUs (AMD EPYC)."]}